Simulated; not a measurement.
{"formula": "TiSi", "space_group": "Pnma", "property": "relaxed structure and ground state", "method": {"name": "vdW-DF2", "program": "VASP 6.6.1", "in_general": "The crystal is relaxed with density functional theory in VASP, a plane-wave PAW code, using vdW-DF2, a nonlocal van der Waals functional, with spin. DFT starts from a learned potential's guess (PET-MAD or PET-OMat) where that lies near the starting structure, and from the starting structure too where the guess goes far. A few collinear magnetic orders are tried wherever a moment survives, and the relaxation keeps the starting symmetry unless such an order lowers it. All this is at 0 K, for perfectly ordered crystals, without zero-point energy, spin–orbit coupling or a Hubbard U. VASP gives the energies, forces and stresses, and our own optimiser moves the atoms and the cell, with the stress corrected for the finite cutoff."}, "structure": {"cell": {"a": 6.686, "b": 3.682, "c": 5.07}, "sites": [["Ti", "4c", 0.177, 0.25, 0.1285], ["Si", "4c", 0.0452, 0.25, 0.6472]], "relaxed_in": "vdW-DF2", "starting_structure": "a calculated one from the Materials Project", "before_relaxation": {"space_group": "Pnma", "cell": {"a": 6.512, "b": 3.632, "c": 4.993}, "sites": [["Ti", "4c", 0.1757, 0.25, 0.1282], ["Si", "4c", 0.0439, 0.25, 0.6446]]}}, "values": {"volume_Å3_per_atom": 15.6, "density_g_per_cm3": 4.04, "formation_energy_eV_per_atom": -0.47, "band_gap_eV": 0.0, "magnetic_order": "none"}, "notes_on_the_results": {"notes": ["Relaxed TiSi: space group Pnma, 8 atoms in the primitive cell, 15.60 Å³ per atom, 4.04 g/cm³", "Neighbours: Ti has 7 Si at 2.59 to 2.83 Å and 6 Ti (2 at 3.27 and 4 at 3.28 Å). Si has 2 Si at 2.45 Å and 7 Ti at 2.59 to 2.83 Å.", "Formation energy: −0.470 eV per atom, from hcp Ti (space group P6_3/mmc) and Si (space group Fd-3m).", "Magnetism: no moments. No lower state came from starting with parallel spins.", "Band gap (vdW-DF2): none, as the valence and conduction bands overlap, by at least 0.38 eV. The density of states at the Fermi level, averaged over about 0.1 eV, is 0.29 per eV per atom."]}, "run_times": {"this_calculation": ["VASP, vdW-DF2 single point, 4 runs (8 atoms): from 33 s (54 k-points, spin-polarised, light settings) to 86 s (360 k-points) on 16 vCPUs, summing to 4.1 min.", "The learned potential PET-OMat, finite-difference Hessian to precondition DFT's relaxation (8 atoms): 9 s on 4 vCPUs (Intel Xeon).", "VASP, vdW-DF2 relaxation (8 atoms, 144 k-points, 4 steps): 3.4 min on 16 vCPUs (AMD EPYC).", "VASP, vdW-DF2 single point with band energies (8 atoms, 360 k-points, bands at 833 k-points): 6.0 min on 16 vCPUs (Intel Xeon).", "Together these used 3.6 vCPU-hours."]}}